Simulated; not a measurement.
{"formula": "BaTa6O16", "space_group": "Amm2", "property": "vacancy", "of": {"defect": "O vacancy", "site": ["O", "4d", 0, 0.1908, 0.5812], "charge": 0}, "method": {"name": "r²SCAN supercell, relaxed in a fixed cell", "program": "dft", "known_error": "In 25 pure metals the vacancy's energy was 0.3 eV from the measured one on average and up to 1.1 eV off, and O's in twelve oxides 0.8 eV and up to 1.9; no alloy or metallic compound was checked, and of magnetic compounds only two oxides, whose O vacancies were 0.3 and 0.9 eV too high."}, "notes": ["It is in a supercell of 92 atoms that repeats every 10.3 Å.", "In the compound the chemical potential of O is at most its element's, and wherever it is lower, the vacancy costs less by as much.", "This functional tends to spread electrons that may really be localised, with a distortion and a deep level, and no starting structure was made to localise a single one.", "Only the neutral defect was calculated, though in a crystal with a gap a charged one may cost less.", "An element's sites are numbered in the order in which the structure lists them.", "The values leave out spin–orbit coupling.", "The remaining notes are on the crystal's structure and ground state.", "The gap in r²SCAN is typically 20 to 30% too narrow, by our tests."], "caution": "Some of these results are doubtful; see the notes after them.", "structure": {"cell": {"a": 3.882, "b": 10.283, "c": 15.124}, "sites": [["Ba", "2a", 0, 0, -0.0001], ["Ta", "2b", 0.5, 0, 0.1943], ["Ta", "2b", 0.5, 0, 0.4074], ["Ta", "4e", 0.5, 0.1852, 0.5848], ["Ta", "4e", 0.5, 0.1858, 0.8334], ["O", "2a", 0, 0, 0.1856], ["O", "2a", 0, 0, 0.4032], ["O", "2b", 0.5, 0, 0.5427], ["O", "2b", 0.5, 0, 0.8777], ["O", "4d", 0, 0.1763, 0.8515], ["O", "4d", 0, 0.1908, 0.5812], ["O", "4e", 0.5, 0.1225, 0.2944], ["O", "4e", 0.5, 0.1269, 0.0951], ["O", "4e", 0.5, 0.1504, 0.7112], ["O", "4e", 0.5, 0.1983, 0.4473]], "relaxed_in": "r²SCAN", "starting_structure": "a calculated one from the Materials Project"}, "values": {"formation_energy_with_its_atom_put_in_its_element_eV": 5.46, "the_same_with_no_atom_moved_eV": 7.01, "element_as": "O₂ molecules", "change_of_net_moment_muB": 0.0}, "ground_state": {"method": "r²SCAN", "program": "dft", "energy_above_hull_meV_per_atom": 7, "magnetic_order": "none"}, "notes_on_the_results": {"notes": ["Of the sites that DFT relaxed, the cheapest is O6.", "Relaxing moves the nearest atoms: 2 Ta by 0.20 Å outwards. The only distance that shortens by 0.4 Å or more, to under 3.6 Å, is O–O, from 3.88 to 3.34 Å.", "The crystal's gap in r²SCAN is 2.75 eV, and the vacancy leaves 2.0 electrons in the conduction band or near it. Electrons or holes crowd the band of so small a cell, and an estimate of that, 0.30 eV, has been taken off the energy. Even so, the vacancy's energy can lie 0.5 eV from a lone one's.", "A learned potential (PET-OMat) gave DFT its first guesses, and found no other low minimum by pushing the atoms around this vacancy. Also relaxed: O10, 0.53 eV higher (its largest move is O's 0.11 Å and its highest filled level lies about 2.2 eV above the valence band); O1, 0.80 eV higher (its largest move is O's 0.30 Å and its highest filled level lies about 2.9 eV above the valence band); O2, 0.86 eV higher (its largest move is Ta's 0.20 Å and its highest filled level lies about 2.9 eV above the valence band); O5, 0.89 eV higher. Further sites were relaxed only with that potential, which puts O7, O8, O9 and 2 more higher, though it can misrank them."]}, "run_times": {"this_property": ["The learned potential PET-OMat, relaxations of a supercell with a vacancy (91 atoms, 10 defect positions): 86 s on 16 vCPUs (Intel Xeon).", "r²SCAN relaxation in a fixed cell, 8 runs (4 k-points): from 30 s (91 atoms, 6 steps) to 63 s (91 atoms, 10 steps) on 16 vCPUs (AMD EPYC), summing to 5.5 min.", "r²SCAN single point, 16 runs (91 atoms): from 17 s (4 k-points) to 71 s (3×3×3 k-mesh) on 16 vCPUs (AMD EPYC), summing to 9.8 min.", "r²SCAN single point, 3 runs: from 14 s (23 atoms, 16 k-points) to 76 s (91 atoms, 4 k-points) on 4 vCPUs (AMD EPYC), summing to 2.1 min.", "Together these used 4.6 vCPU-hours.", "Its runs, timed or not, include those on the perfect crystal, but not any shared ones behind its element's energy."]}}